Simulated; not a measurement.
{"formula": "Sr2Au4Ga3Ge", "space_group": "P-4m2", "property": "orbital make-up of the electronic states", "method": {"name": "r²SCAN, with Löwdin's projections of the states", "program": "our DFT code", "known_error": "In our tests on 61 crystals, our DFT code and VASP agreed within 0.05 eV on a centre and 1 point on a share nine times in ten, but another choice of orbitals often changes a share by 10 to 60% of itself, and typically moves a centre by 0.1 eV, or by 0.3 for an early metal's d and 0.7 for a metal's p."}, "notes": ["Our DFT code projects the states on free atoms' orbitals, made orthogonal by Löwdin's method, and our own script averages over energy, so counts and shares are approximate.", "A shell's centre is the mean energy of the middle 80% of its filled states, over all its element's atoms, and its marks are the means around their 10% and 90% points. Its count includes its share of the bonds, so a formally empty shell has one too.", "Energies are from the Fermi level, and states are counted down to −12 eV, or −17 for Ga 4s, Ga 4p, Ge 4s and Ge 4p. A shell may have gaps between its marks, so its centre is a mean and needn't be a level. Weight in a distant band can pull a mark far out, and the centre too.", "Densities of states are of both spins, and are converged to about 5%, except beside narrow peaks and in dips. Those at the Fermi level are averaged over about 0.1 eV, so beside a steep edge they take in its tail.", "The rest of the states lies in shells that aren't named, such as most elements' outer s, or in no orbital, as between the atoms. Most metals' empty p shells aren't projected on, so their neighbours' counts and shares take in part of that weight.", "The empty d shell of Sr is projected on for the shares, and not for the counts.", "The d shell of Sr is wide enough to take in part of the neighbours' states, so its weight at the Fermi level can be too high.", "These states are calculated without spin–orbit coupling, which would split Au 5d."], "values": {"filled_shells": {"Au 5d": {"electrons_per_atom": 9.6, "centre_eV": -5.14, "lower_mark_eV": -6.3, "upper_mark_eV": -3.8}, "Ga 4s": {"electrons_per_atom": 1.5, "centre_eV": -6.36, "lower_mark_eV": -8.9, "upper_mark_eV": -1.5}, "Ga 4p": {"electrons_per_atom": 2.5, "centre_eV": -3.07, "lower_mark_eV": -6.7, "upper_mark_eV": -0.4}, "Ge 4s": {"electrons_per_atom": 1.6, "centre_eV": -8.48, "lower_mark_eV": -10.6, "upper_mark_eV": -2.6}, "Ge 4p": {"electrons_per_atom": 3.1, "centre_eV": -3.23, "lower_mark_eV": -6.9, "upper_mark_eV": -0.6}}, "states_at_the_fermi_level_per_eV_per_atom": 0.38, "mean_states_per_eV_per_atom_in_ranges_from_the_fermi_level": {"−1.5 to 0 eV": 0.39, "−0.3 to 0 eV": 0.38, "0 to 0.3 eV": 0.41, "0 to 1.5 eV": 0.36}, "shares_at_the_fermi_level_percent": {"Ga 4p": 42, "Sr 4d": 22, "Au 5d": 11, "Ge 4p": 9, "Ga 4s": 6, "Ge 4s": 2, "the rest": 10}, "states_at_the_fermi_level_per_eV_per_atom_of_its_element": {"Sr 4d": 0.41, "Au 5d": 0.1, "Ga 4s": 0.072, "Ga 4p": 0.52, "Ge 4s": 0.058, "Ge 4p": 0.35}}, "structure": {"cell": {"a": 4.531, "c": 10.443}, "sites": [["Sr", "2g", 0, 0.5, 0.2519], ["Au", "1a", 0, 0, 0], ["Au", "1b", 0.5, 0.5, 0], ["Au", "2g", 0, 0.5, 0.63], ["Ga", "1c", 0.5, 0.5, 0.5], ["Ga", "2g", 0, 0.5, 0.8761], ["Ge", "1d", 0, 0, 0.5]], "relaxed_in": "r²SCAN", "starting_structure": "a calculated one from the Alexandria database"}, "ground_state": {"method": "r²SCAN", "program": "our DFT code", "energy_above_hull_meV_per_atom": 9, "magnetic_order": "none"}, "notes_on_the_results": {"notes": ["Within 1.5 eV of the Fermi level the density of states, per eV and atom and averaged over about 0.1 eV, is highest (0.45) at −0.45 eV. Within 1.5 eV of the Fermi level it is lowest (0.24) at +1.45 eV."]}, "run_times": {"this_property": ["Our DFT code, r²SCAN single point with density of states, 2 runs (10 atoms, 256 k-points, 1,575-point k-mesh for the density of states): 39 to 45 s each on 16 vCPUs (AMD EPYC).", "Of these, the runs added for the analysis of the shells (methods run: r²SCAN) used 10 vCPU-minutes.", "Of these, the runs added for the analysis of the Fermi level (methods run: r²SCAN) used 12 vCPU-minutes.", "A calculation may also rest on runs that weren't added for it."]}}